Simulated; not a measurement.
{"formula": "MnRhZn6", "space_group": "P-6m2", "property": "electric field gradients and quadrupole couplings", "method": {"name": "r²SCAN", "program": "dft", "known_error": "In our tests on 74 crystals, none a known magnet or with a U, 83 quadrupole couplings lay typically 10% from the measured ones, but small ones can be far off, and in four salts with nearly degenerate d orbitals Fe's Mössbauer splittings were mostly 1.6 to 3 times too large."}, "notes": ["The gradients are for atoms at rest. Vzz is the tensor's principal value of largest size. A coupling is the size of eQVzz/h, for the isotope's tabulated quadrupole moment Q (Stone, IAEA, INDC(NDS)-0833, 2021). A site's number counts its element's sites in the structure's order.", "The gradients are those of the magnetic state, whose order, uneven filling of the orbitals or slight distortion can give a site a gradient or an asymmetry that the structure's symmetry forbids. Where it makes a site's atoms differ, the largest is given. An NQR line leaves out the hyperfine field of that order, which would split it.", "The remaining notes are on the crystal's structure and ground state.", "r²SCAN can give a metal moments that are too large, or that the real one lacks, and can choose the wrong order."], "caution": "Some of these results are doubtful; see the notes after them.", "values": {"sites": {"Mn": {"Vzz_1e21_V_per_m2": 2.48, "asymmetry": 0.0, "Vzz_axis": "along c", "isotope": "55Mn", "quadrupole_coupling_size_MHz": 19.8, "highest_NQR_line_MHz": 5.94}, "Rh": {"Vzz_1e21_V_per_m2": -1.62, "asymmetry": 0.0}, "Zn1": {"Vzz_1e21_V_per_m2": 1.56, "asymmetry": 0.27, "isotope": "67Zn", "quadrupole_coupling_size_MHz": 4.59, "highest_NQR_line_MHz": 1.36}, "Zn2": {"Vzz_1e21_V_per_m2": -3.26, "asymmetry": 0.76, "isotope": "67Zn", "quadrupole_coupling_size_MHz": 9.61, "highest_NQR_line_MHz": 2.64}}}, "structure": {"cell": {"a": 5.395, "c": 4.331}, "sites": [["Mn", "1a", 0, 0, 0], ["Rh", "1d", "1/3", "2/3", 0.5], ["Zn", "3j", 0.5004, 0.4996, 0], ["Zn", "3k", 0.8345, 0.1655, 0.5]], "relaxed_in": "r²SCAN", "starting_structure": "a calculated one from the Alexandria database"}, "ground_state": {"method": "r²SCAN", "program": "dft", "energy_above_hull_meV_per_atom": 27, "magnetic_order": "ferromagnetic"}, "notes_on_the_results": {"notes": ["By Löwdin's projections, Mn's d orbitals hold 5.87 electrons, and dxy + dx²−y² − (dxz + dyz)/2 − dz² is +0.14, with z along the axis of Vzz. These counts move charge from anions to cations, so they compare only between sites with like neighbours, and to about 0.03 electron. A positive imbalance makes Vzz more positive, but uneven p orbitals, which aren't counted, often outweigh it.", "At Rh, Zn1 and Zn2, a coarser mesh of k-points may change the gradient by up to a quarter, or by 0.04 × 10²¹ V/m² where it is small."]}, "run_times": {"this_property": ["r²SCAN single point with electric field gradients, 2 runs (8 atoms, spin-polarised): 69 s (4,275 k-points) and 85 s (2,160 k-points) on 16 vCPUs.", "r²SCAN single point (8 atoms, 972 k-points, spin-polarised): 2.0 min on 4 vCPUs (Intel Xeon).", "Together these used 49 vCPU-minutes."]}}